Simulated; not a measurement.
{"kind": "the pinning of a ferroelectric domain wall by a point defect", "material": "HfO₂", "phase": "the polar orthorhombic phase (Pca2₁), with its long axis a, its polar and spacer layers of oxygen stacked along b, and its polar axis c. Its non-polar parent is taken as the cubic fluorite", "condition": "on its own relaxed lattice", "wall": "180° wall on (100), with the tetragonal pattern kept and the polar layers in register", "domains": "B is A under the operation (−a,b,−c) about a cation's site of the cubic fluorite. The tetragonal pattern is the oxygen columns' alternating shift along a.", "route": "As the wall moves, each oxygen stays within its own tetrahedron of cations.", "defect": "Al in place of Hf, with a charge of −1", "site": "at (0, 0, 0) of the non-polar parent's cell", "method": "Plane-wave PAW DFT at 0 K, with no applied field and no zero-point energy, in our DFT code, whose builds are named with the runs below. The main method is r²SCAN+rVV10, on whose forces the structures were relaxed. The periodic cell has 192 sites and two walls, and is 42 Å long. Its vectors are held at the clean cell's, midway through a step. The defect repeats every 7.1 Å along the wall, one to 51 Å², and every energy is for that area. A uniform background balances its charge, with no correction. Its images make a charged sheet, whose field can attract a wall that is more polarisable than a domain. One wall was put at 6 places, 2.6 Å apart. At each, the defect began on its own site, wherever the switching had carried that, and its diffusion wasn't searched. Deep in a domain the defect lies 11.8 Å or more from either wall. Each time DFT relaxed it, the learned potential PET-MAD then relaxed 11 shaken copies, and DFT tried the lowest other forms that it found, and those from the wall's other places, if any. PET-MAD also relaxed up to 8 starts each time with one nearby oxygen moved by about 1 Å. DFT tried up to three low forms from those, and any like forms from the other places, short of a hop, which lowered none of the structures. A wall's stated distance leaves out any slide or lean of under a fifth of a step. At its lowest place, the host's moves and any empty site count from a clean cell whose wall lies only about there, which can shift them by 0.1 Å or more. A climbing elastic band joins each place to the next. It began on the clean wall's path, and on another too where PET-MAD found a lower one from other orders of the moving rows. The values in r²SCAN, PBEsol, LDA and HSE06 are single points on the main method's structures, stretched to each one's own lattice, which tend to agree better than separate relaxations would. Our DFT code's energies are on a shifted 2×2×1 k-mesh, at a cutoff of 540 eV (510 in HSE06). Its search for lower electronic states was on for each of those points, which were closed shells, without spin.", "numerical_checks": "For 55 cases in AlN, GaN and ZnO, a cell of 1.5 or 2 times the area, with longer columns, changed 54 bindings by 0.012 eV on average (7% of their mean size, and 0.15 eV at most, though some under 0.04 eV rose by half or more), and one by 0.22 eV, or 46% (GaN's N vacancy with a charge of +3, which took another form in the wider cell). But the barrier through the defect, less the clean wall's, fell in 46 of the 47 that have one, on average by about 100% of its mean size, and in nine enough to change its sign. For three defects in PbTiO₃, at 2.25 times the area, those two changes were 27% and 87%. For six at HfO₂'s Pbca wall, at twice the area, they were 7% and 104%, and for a charged vacancy the second changed sign. At another of HfO₂'s (010) walls three bindings fell by 8 to 38%, most for a charged vacancy that had held the wall partway through a step. So barriers, and such bindings, hold only for the cell that is named. Other walls of fluorites, and the niobates, hadn't been compared so. In 16 cases VASP's bindings on the same structures differed by 4% on average. Three times as many shaken copies changed none of 15 defects in AlN, HfO₂ and PbTiO₃ by over 1 meV, but shakes can miss a lower form altogether. Only fluorites can have had such starts, and the method says if they did. ", "series": ["The 180° wall on (100), with the tetragonal pattern kept and the polar layers in register, moving so that each oxygen stays within its own tetrahedron of cations, in HfO₂, on its own relaxed lattice, with a defect at (0, 0, 0) of the non-polar parent's cell, in a supercell of 192 sites, changing the defect", "The 180° wall on (100), with the tetragonal pattern kept and the polar layers in register, moving so that each oxygen stays within its own tetrahedron of cations, with Al in place of a cation, with a charge of −1, at (0, 0, 0) of the non-polar parent's cell, in a supercell of 192 sites, changing the crystal"], "lab_check": "No measured wall energy, barrier or binding energy was found for HfO₂ or ZrO₂, so these values are unchecked. Of the first twelve 180° walls calculated in Hf₀.₅Zr₀.₅O₂, the main method's lowest is the one that is locally Pbca, which is the one that has been imaged (PMC8814215). That is a weak test, since earlier calculations agree. A preprint's line scans find more La at two of HfO₂'s walls than in the domains (arXiv:2603.15041), and our mark, set beforehand, was that La paired with a vacancy binds by over 0.05 eV at more than half of the walls. It does so at four of the six that were calculated, one of them by only 0.07 eV, and the other two give no binding, since the vacancy hops. That too is weak, as it tests only a sign, and our rule for telling a hop was settled after those runs.", "doubts": ["A free wall's step shifts one domain by 0.7 Å against the other. The fixed cell hinders that, which favours places midway through a step.", "Some of these results are doubtful; see the notes after them."], "frame": "The wall lies in the xy plane, with the domain A above it and B below, and a step moves it upwards, so that B grows. From the non-polar parent, A's cations are shifted against its anions towards +x, and B's towards −x, and at a 90° wall both towards +z as well. A row is a line of atoms along x.", "meanings": "The binding energy is how far the lowest of the wall's places lies below the defect deep in the domain that it prefers. It's about zero or negative for a defect that repels the wall. The highest climb is the largest rise from any place to a later one as the wall passes, where steps beyond those calculated are taken to have the clean barrier.", "binding_energy_eV": {"r²SCAN+rVV10": 0.09, "r²SCAN": 0.066, "PBEsol": 0.074, "LDA": 0.106, "HSE06": 0.052}, "energy_deep_in_B_less_that_deep_in_A_eV": {"r²SCAN+rVV10": 0.01, "r²SCAN": 0.011, "PBEsol": 0.008, "LDA": 0.006, "HSE06": 0.011}, "clean_wall's_barrier_eV": {"r²SCAN+rVV10": 0.308, "r²SCAN": 0.321, "PBEsol": 0.321, "LDA": 0.316, "HSE06": 0.337}, "barrier_of_the_step_through_the_defect_upwards_and_downwards_eV": {"r²SCAN+rVV10": [0.206, 0.204], "r²SCAN": [0.195, 0.192], "PBEsol": [0.2, 0.2], "LDA": [0.199, 0.199], "HSE06": [0.17, 0.167]}, "highest_climb_to_pass_the_defect_upwards_and_downwards_eV": {"r²SCAN+rVV10": [0.408, 0.398], "r²SCAN": [0.398, 0.387], "PBEsol": [0.402, 0.394], "LDA": [0.428, 0.422], "HSE06": [0.4, 0.39]}, "agreement": "The methods agree on the sign of the defect's binding energy to the wall, and span 51% of the largest value. The methods agree on the sign of the barrier of the step through the defect, as the mean of its two directions, less the clean wall's, and span 39% of the largest value. The methods agree on the sign of the highest climb to pass the defect, in the harder direction, less the clean wall's barrier, and span 44% of the largest value.", "as_the_wall_passes": {"states": ["defect deep in A", "wall 6.6 Å below the defect", "top of band 1", "wall 3.9 Å below the defect", "top of band 2", "wall 1.3 Å below the defect", "top of band 3", "wall 1.3 Å above the defect", "top of band 4", "wall 3.9 Å above the defect", "top of band 5", "wall 6.5 Å above the defect", "defect deep in B"], "energies_eV": {"r²SCAN+rVV10": [0.0, -0.054, 0.253, -0.003, 0.273, -0.09, 0.116, -0.088, 0.273, -0.004, 0.253, -0.053, 0.01], "r²SCAN": [0.0, -0.054, 0.272, 0.012, 0.3, -0.066, 0.129, -0.063, 0.3, 0.01, 0.272, -0.053, 0.011], "PBEsol": [0.0, -0.046, 0.274, 0.003, 0.291, -0.074, 0.127, -0.073, 0.29, 0.002, 0.273, -0.047, 0.008], "LDA": [0.0, -0.046, 0.264, -0.011, 0.265, -0.106, 0.093, -0.106, 0.264, -0.011, 0.263, -0.047, 0.006], "HSE06": [0.0, -0.049, 0.293, 0.017, 0.321, -0.052, 0.118, -0.049, 0.321, 0.015, 0.293, -0.048, 0.011]}}, "in_r²SCAN+rVV10": {"clean_wall_energy_mJ_per_m2": 276, "single_domain": {"lattice_Å": {"a": 5.231, "b": 5.018, "c": 5.043}, "change_of_polarisation_as_the_wall_passes_by_Berry_phases_µC_per_cm2": 108.0}, "deep_in_A": {"Al in place of Hf": {"distances_to_the_nearest_counter_ions_Å": [1.89, 1.89, 1.98, 2.01, 2.1, 2.12, 2.78, 3.14], "Bader_charge": 2.59}, "furthest_move_of_a_host_atom": "O, by 0.27 Å"}, "deep_in_B": {"Al in place of Hf": {"distances_to_the_nearest_counter_ions_Å": [1.89, 1.89, 1.98, 2.01, 2.1, 2.12, 2.77, 3.14], "Bader_charge": 2.59}, "furthest_move_of_a_host_atom": "O, by 0.26 Å"}, "at_the_lowest_of_the_wall's_places": {"Al in place of Hf": {"distances_to_the_nearest_counter_ions_Å": [1.88, 1.88, 2.01, 2.01, 2.05, 2.11, 2.76, 3.06], "Bader_charge": 2.6}, "furthest_move_of_a_host_atom": "O, by 0.32 Å"}}, "from_the_last_filled_level_to_the_first_empty_one_on_the_k-mesh_deep_in_A_deep_in_B_and_at_the_lowest_place_eV": {"about": "The charged sheet bends the bands across this cell, which can narrow these by 1 eV or more, and in a squat cell its images can widen them. So they're neither the crystal's gap nor a lone defect's level.", "r²SCAN+rVV10": [4.16, 4.16, 4.01], "HSE06": [5.26, 5.26, 5.1], "with_the_walls_and_no_defect": {"r²SCAN+rVV10": 4.85, "HSE06": 6.02}}, "structure_in_r²SCAN+rVV10": {"about": "The atoms within 3.9 Å of the defect at the lowest of the wall's places, in Å from it.", "atoms": ["Al 0.000 0.000 0.000", "O -1.526 -1.004 0.443", "O 1.186 -1.028 -1.038", "O 1.282 1.349 0.762", "O 0.806 -0.939 1.587", "O -1.139 0.947 -1.415", "O -1.175 1.377 1.092", "O 1.359 1.447 -1.911", "O -1.444 -1.628 -2.152", "Hf -2.389 0.022 2.091", "Hf 2.572 0.028 2.073", "Hf 0.079 2.386 2.390", "Hf -2.377 2.421 -0.485", "Hf 2.219 -0.187 -2.697", "Hf 0.085 -2.609 2.438", "Hf 2.606 2.410 -0.485", "Hf -2.437 -2.608 -0.485", "O 3.518 -1.029 0.495", "Hf -0.189 2.129 -3.042", "Hf 2.667 -2.597 -0.485", "O -1.704 -1.636 3.038", "O 1.342 1.038 3.473", "Hf -2.738 -0.199 -2.742"]}, "notes_on_the_results": {"doubts": ["The clean barrier in this cell is 12% below that of the same wall in its narrowest cell, for equal areas."]}, "run_times": ["r²SCAN+rVV10 relaxation of the unit cell in our DFT code, with starts or steps proposed by the learned potential PET-MAD, and its Berry phases (12 atoms): 73 s on 8 vCPUs (AMD EPYC).", "r²SCAN+rVV10 relaxations and elastic bands of a clean wall in our DFT code, with starts or steps proposed by the learned potential PET-MAD (96 atoms): 3,454 s on 8 vCPUs (AMD EPYC).", "r²SCAN+rVV10 single points in our DFT code, with a search for lower electronic states (96 atoms): 697 s on 8 vCPUs (AMD EPYC).", "r²SCAN+rVV10 relaxations and elastic bands of the clean wall in the defect's cell, in our DFT code, with starts or steps proposed by the learned potential PET-MAD (192 atoms): 2,606 s on 32 vCPUs (AMD EPYC).", "r²SCAN+rVV10 relaxations of the defect with the wall at one place, in our DFT code, with starts or steps proposed by the learned potential PET-MAD, 8 runs (192 atoms): 233 to 400 s each on 16 vCPUs (AMD EPYC).", "r²SCAN+rVV10 relaxations in our DFT code, where the defect's forms at the wall's places differed, from each other's: 8 s on 16 vCPUs (AMD EPYC).", "a search by the learned potential PET-MAD for forms of the defect with one anion moved far, and r²SCAN+rVV10 relaxations in our DFT code of any low ones, 8 runs: 88 to 132 s each on 16 vCPUs (AMD EPYC, Intel Xeon).", "r²SCAN+rVV10 elastic bands of one step of the wall, in our DFT code, with starts or steps proposed by the learned potential PET-MAD, 5 runs (192 atoms): 1,256 to 2,913 s each on 16 vCPUs (AMD EPYC).", "r²SCAN+rVV10 single points in our DFT code, with a search for lower electronic states, 2 runs (192 atoms): 1,169 to 3,001 s each on 16 vCPUs (AMD EPYC).", "r²SCAN relaxation of the unit cell in our DFT code, with starts or steps proposed by the learned potential PET-MAD, and its Berry phases (12 atoms): 61 s on 8 vCPUs (AMD EPYC).", "r²SCAN single points in our DFT code, with a search for lower electronic states, 2 runs (192 atoms): 1,146 to 2,594 s each on 16 vCPUs (AMD EPYC).", "PBEsol relaxation of the unit cell in our DFT code, with starts or steps proposed by the learned potential PET-MAD, and its Berry phases (12 atoms): 63 s on 8 vCPUs (AMD EPYC).", "PBEsol single points in our DFT code, with a search for lower electronic states, 2 runs (192 atoms): 296 to 1,039 s each on 16 vCPUs (AMD EPYC, Intel Xeon 6975P-C).", "LDA relaxation of the unit cell in our DFT code, with starts or steps proposed by the learned potential PET-MAD, and its Berry phases (12 atoms): 55 s on 8 vCPUs (AMD EPYC).", "LDA single points in our DFT code, with a search for lower electronic states, 2 runs (192 atoms): 282 to 1,368 s each on 16 vCPUs (AMD EPYC, Intel Xeon Platinum 8488C).", "HSE06 relaxation of the unit cell in our DFT code, with starts or steps proposed by the learned potential PET-MAD (12 atoms): 63 s on 8 vCPUs (AMD EPYC).", "HSE06 single points in our DFT code, with a search for lower electronic states, 2 runs (192 atoms): 195 to 369 s each on one H100."]}